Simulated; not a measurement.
{"formula": "RhAu2Zn4", "space_group": "I4/mmm", "property": "orbital make-up of the electronic states", "method": {"name": "r²SCAN, with Löwdin's projections of the states", "program": "our DFT code", "known_error": "In our tests on 61 crystals, our DFT code and VASP agreed within 0.05 eV on a centre and 1 point on a share nine times in ten, but another choice of orbitals often changes a share by 10 to 60% of itself, and typically moves a centre by 0.1 eV, or by 0.3 for an early metal's d and 0.7 for a metal's p."}, "notes": ["Our DFT code projects the states on free atoms' orbitals, made orthogonal by Löwdin's method, and our own script averages over energy, so counts and shares are approximate.", "A shell's centre is the mean energy of the middle 80% of its filled states, over all its element's atoms, and its marks are the means around their 10% and 90% points. Its count includes its share of the bonds, so a formally empty shell has one too.", "In our tests against measurement (in arXiv:1505.05245 and arXiv:2007.11150), r²SCAN put the d states of Zn and Cd 1.6 to 3.2 eV too high.", "Energies are from the Fermi level, and states are counted down to −12 eV, or −17 for Zn 3d. A shell may have gaps between its marks, so its centre is a mean and needn't be a level. Weight in a distant band can pull a mark far out, and the centre too.", "Densities of states are of both spins, and are converged to about 5%, except beside narrow peaks and in dips. Those at the Fermi level are averaged over about 0.1 eV, so beside a steep edge they take in its tail.", "These states are calculated without spin–orbit coupling, which would split Au 5d."], "caution": "Some of these results are doubtful; see the notes after them.", "structure": {"cell": {"a": 4.287, "c": 12.209}, "sites": [["Rh", "2a", 0, 0, 0], ["Au", "4e", 0, 0, 0.2429], ["Zn", "8g", 0, 0.5, 0.1095]], "relaxed_in": "r²SCAN", "starting_structure": "a calculated one from the Alexandria database"}, "values": {"filled_shells": {"Rh 4d": {"electrons_per_atom": 8.9, "centre_eV": -2.34, "lower_mark_eV": -4.9, "upper_mark_eV": -1.0}, "Au 5d": {"electrons_per_atom": 9.8, "centre_eV": -5.05, "lower_mark_eV": -7.0, "upper_mark_eV": -3.4}, "Zn 3d": {"electrons_per_atom": 10.0, "centre_eV": -7.42, "lower_mark_eV": -7.9, "upper_mark_eV": -6.6}}, "states_at_the_fermi_level_per_eV_per_atom": 0.37, "mean_states_per_eV_per_atom_in_ranges_from_the_fermi_level": {"−1.5 to 0 eV": 0.41, "−0.3 to 0 eV": 0.36, "0 to 0.3 eV": 0.37, "0 to 1.5 eV": 0.31}, "shares_at_the_fermi_level_percent": {"Rh 4d": 21, "Au 5d": 6, "Zn 3d": 2, "the rest": 71}, "states_at_the_fermi_level_per_eV_per_atom_of_its_element": {"Rh 4d": 0.56, "Au 5d": 0.075, "Zn 3d": 0.01}}, "ground_state": {"method": "r²SCAN", "program": "our DFT code", "energy_above_hull_meV_per_atom": 98, "magnetic_order": "none"}, "notes_on_the_results": {"notes": ["Within 1.5 eV of the Fermi level the density of states, per eV and atom and averaged over about 0.1 eV, is highest (0.61) at −1.45 eV. Within 1.5 eV of the Fermi level it is lowest (0.24) at the upper end of that range.", "The rest of the states lies in shells that aren't named, such as most elements' outer s, or in no orbital, as between the atoms. At the Fermi level it is so large that the named shells are a poor description. Most metals' empty p shells aren't projected on, so their neighbours' counts and shares take in part of that weight."]}, "run_times": {"this_property": ["Our DFT code, r²SCAN single point with density of states (7 atoms, 9×9×9 k-mesh, 16×16×16 k-mesh for the density of states): 23 s on 16 vCPUs (Intel Xeon)."]}}